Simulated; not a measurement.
{"formula": "KCa12Si4O18(SO4)2F", "space_group": "R-3m", "property": "elastic stiffness", "method": {"name": "r²SCAN, from the stresses under strains of about 1% with the atoms relaxed, at 0 K", "program": "dft", "known_error": "In our tests of r²SCAN on semiconductors and insulators without moments, the bulk modulus was typically 6% from the measured one (167 crystals), and the shear modulus 4%, mostly too high (57)."}, "notes": ["The constants are the independent ones, in Voigt's notation, with x along a and y in the plane of a and b.", "The first three moduli are a polycrystal's, as Hill's means of Reuss's and Voigt's bounds, and they give the sound speeds and the Debye temperature. The hydrostatic bulk modulus is a single crystal's, in the limit of zero pressure. The minimum conductivity is Cahill's estimate of what vibrations alone would carry in the same solid fully disordered, at high temperature, and isn't the crystal's.", "An elastically stable crystal can still have unstable vibrations.", "The remaining notes are on the crystal's structure and ground state.", "The gap in r²SCAN is typically 20 to 30% too narrow, by our tests."], "structure": {"cell": {"a": 7.178, "c": 40.998}, "sites": [["K", "3a", 0, 0, 0], ["Ca", "18h", 0.1544, 0.8456, 0.5337], ["Ca", "18h", 0.1575, 0.8425, 0.3982], ["Si", "6c", 0, 0, 0.0828], ["Si", "6c", 0, 0, 0.2041], ["S", "6c", 0, 0, 0.3233], ["O", "6c", 0, 0, 0.1232], ["O", "6c", 0, 0, 0.2446], ["O", "6c", 0, 0, 0.3597], ["O", "6c", 0, 0, 0.4318], ["O", "18h", 0.1119, 0.8881, 0.6891], ["O", "18h", 0.1256, 0.8744, 0.1921], ["O", "18h", 0.1263, 0.8737, 0.0727], ["F", "3b", 0, 0, 0.5]], "relaxed_in": "r²SCAN", "starting_structure": "a measured one from the Crystallography Open Database"}, "values": {"bulk_modulus_GPa": 92.7, "shear_modulus_GPa": 49.3, "young_modulus_GPa": 126, "poisson_ratio": 0.27, "elastically_stable": true, "elastic_constants_GPa": {"C11": 181, "C12": 75.0, "C13": 50.6, "C33": 135, "C44": 44.7, "C14": -4.6}, "density_g_per_cm3": 3.08, "hydrostatic_bulk_modulus_GPa": 91.0, "bulk_modulus_bounds_GPa": [91.0, 94.3], "shear_modulus_bounds_GPa": [48.7, 49.8], "universal_anisotropy_index": 0.15, "bulk_over_shear_modulus": 1.88, "young_moduli_along_x_y_z_GPa": [142, 142, 115], "linear_compressibilities_along_x_y_z_per_TPa": [2.87, 2.87, 5.26], "longitudinal_sound_speed_km_per_s": 7.17, "transverse_sound_speed_km_per_s": 4.0, "mean_sound_speed_km_per_s": 4.45, "debye_temperature_K": 560, "minimum_lattice_thermal_conductivity_W_per_m_K": 1.5}, "measured": ["Measured: density 2.92 g/cm³ (nabimusaite, trigonal, directly measured)."], "ground_state": {"method": "r²SCAN", "program": "dft", "energy_above_hull_meV_per_atom": 0, "magnetic_order": "none"}, "run_times": {"this_property": ["r²SCAN relaxation in a fixed cell for the elastic constants, 5 runs (46 atoms, 32 k-points): from 33 s (4 steps) to 91 s (5 steps) on 16 vCPUs (Intel Xeon), summing to 5.2 min."]}}